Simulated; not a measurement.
{"formula": "Rh3Zn8", "space_group": "C2/m", "property": "orbital make-up of the electronic states", "method": {"name": "r²SCAN, with Löwdin's projections of the states", "program": "our DFT code", "known_error": "In our tests on 61 crystals, our DFT code and VASP agreed within 0.05 eV on a centre and 1 point on a share nine times in ten, but another choice of orbitals often changes a share by 10 to 60% of itself, and typically moves a centre by 0.1 eV, or by 0.3 for an early metal's d and 0.7 for a metal's p."}, "notes": ["Our DFT code projects the states on free atoms' orbitals, made orthogonal by Löwdin's method, and our own script averages over energy, so counts and shares are approximate.", "A shell's centre is the mean energy of the middle 80% of its filled states, over all its element's atoms, and its marks are the means around their 10% and 90% points. Its count includes its share of the bonds, so a formally empty shell has one too.", "In our tests against measurement (in arXiv:1505.05245 and arXiv:2007.11150), r²SCAN put the d states of Zn and Cd 1.6 to 3.2 eV too high.", "Energies are from the Fermi level, and states are counted down to −12 eV, or −17 for Zn 3d. A shell may have gaps between its marks, so its centre is a mean and needn't be a level. Weight in a distant band can pull a mark far out, and the centre too.", "Densities of states are of both spins, and are converged to about 5%, except beside narrow peaks and in dips. Those at the Fermi level are averaged over about 0.1 eV, so beside a steep edge they take in its tail."], "caution": "Some of these results are doubtful; see the notes after them.", "values": {"filled_shells": {"Rh 4d": {"electrons_per_atom": 8.9, "centre_eV": -2.26, "lower_mark_eV": -4.9, "upper_mark_eV": -0.9}, "Zn 3d": {"electrons_per_atom": 10.0, "centre_eV": -7.43, "lower_mark_eV": -8.0, "upper_mark_eV": -6.8}}, "states_at_the_fermi_level_per_eV_per_atom": 0.36, "mean_states_per_eV_per_atom_in_ranges_from_the_fermi_level": {"−1.5 to 0 eV": 0.58, "−0.3 to 0 eV": 0.4, "0 to 0.3 eV": 0.33, "0 to 1.5 eV": 0.26}, "shares_at_the_fermi_level_percent": {"Rh 4d": 41, "Zn 3d": 2, "the rest": 57}, "states_at_the_fermi_level_per_eV_per_atom_of_its_element": {"Rh 4d": 0.54, "Zn 3d": 0.009}}, "structure": {"cell": {"a": 8.702, "b": 3.625, "c": 9.654, "beta": 102.58}, "sites": [["Rh", "2a", 0, 0, 0], ["Rh", "4i", 0.0893, 0, 0.6478], ["Zn", "4i", 0.1851, 0, 0.2737], ["Zn", "4i", 0.2714, 0, 0.9092], ["Zn", "4i", 0.3649, 0, 0.54], ["Zn", "4i", 0.4567, 0, 0.1776]], "relaxed_in": "r²SCAN", "starting_structure": "a calculated one from the Alexandria database"}, "ground_state": {"method": "r²SCAN", "program": "our DFT code", "energy_above_hull_meV_per_atom": 48, "magnetic_order": "none"}, "notes_on_the_results": {"notes": ["Within 1.5 eV of the Fermi level the density of states, per eV and atom and averaged over about 0.1 eV, is highest (0.88) at the lower end of that range. Within 1.5 eV of the Fermi level it is lowest (0.22) at +1.35 eV.", "The rest of the states lies in shells that aren't named, such as most elements' outer s, or in no orbital, as between the atoms. At the Fermi level it is so large that the named shells are a poor description. Most metals' empty p shells aren't projected on, so their neighbours' counts and shares take in part of that weight."]}, "run_times": {"this_property": ["Our DFT code, r²SCAN single point with density of states (11 atoms, 484 k-points, 2,800-point k-mesh for the density of states): 58 s on 16 vCPUs (AMD EPYC)."]}}